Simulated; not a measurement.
{"formula": "C4H6AgN3", "space_group": "I-42d", "property": "refractive index and optical absorption", "method": {"name": "r²SCAN+rVV10 by independent particles, moved to HSE06's gap, without excitons, local fields, phonons or spin–orbit coupling", "program": "dft", "known_error": "In our tests on 54 crystals with direct gaps over 1.2 eV, it missed the refractive index measured below the gap by 3% on average, while Abbe numbers were about a quarter too high, and absorption near the edge was often only half the measured."}, "notes": ["The remaining notes are on the crystal's structure and ground state.", "The gap in r²SCAN+rVV10 is typically 20 to 30% too narrow, by our tests."], "caution": "The crystal's structure or ground state is in some doubt; see the notes after the results.", "structure": {"cell": {"a": 14.864, "c": 4.901}, "sites": [["Ag", "8d", 0.1836, 0.25, 0.125], ["C", "16e", 0.0027, 0.639, 0.5018], ["C", "16e", 0.0325, 0.7025, 0.2869], ["N", "8d", 0.0233, 0.25, 0.125], ["N", "16e", 0.1183, 0.7194, 0.2301], ["H", "16e", 0.0483, 0.17, 0.6186], ["H", "16e", 0.0278, 0.0789, 0.8372], ["H", "16e", 0.0597, 0.619, 0.6281]], "relaxed_in": "r²SCAN+rVV10", "starting_structure": "a measured one from the Crystallography Open Database"}, "values": {"refractive_index_at_long_wavelengths": 1.76, "electronic_permittivity": 3.1, "refractive_index_at_589_nm": 1.79, "refractive_index_at_589_nm_by_polarisation": {"across c": 1.81, "along c": 1.76}, "birefringence_at_long_wavelengths": 0.045, "birefringence_at_589_nm": 0.05, "abbe_number": 33, "onset_of_direct_absorption_at_1_per_μm_eV": 4.6, "onset_above_band_gap_eV": 0.33, "onset_of_direct_absorption_at_10_per_μm_eV": 4.79, "direct_absorption_at_589_nm_per_μm": 0, "efficiency_of_an_ideal_solar_cell_0.5_μm_thick_by_direct_absorption_percent": 0.0}, "ground_state": {"method": "r²SCAN+rVV10", "program": "dft", "energy_above_hull_meV_per_atom": 179, "magnetic_order": "none"}, "notes_on_the_results": {"notes": ["Every transition is moved up by 1.20 eV, which makes the least direct gap 4.45 eV, as in HSE06. The band gap in HSE06 is 4.27 eV, and without phonons nothing is absorbed between the two.", "The transition across r²SCAN+rVV10's least direct gap, at Γ, is weak: its Kane energy 2|p|²/m is 0.18 eV, as a mean over polarisations (0.27 across c and 0.00 along c). That is summed over the 2 transitions within about 0.03 eV of the lowest. The first transition at that point whose mean Kane energy is 1 eV or more lies 2.39 eV higher.", "Some polarisation reaches 1 per μm at 4.50 eV, and at 4.62 eV all of them do, a spread of 0.12 eV. By axis, it is first reached at 4.50 eV across c and 4.62 eV along c.", "Up to 11 eV, the mean ε₂, smoothed, has peaks of 0.91 at 5.1 eV and 4.5 at 7.0 eV.", "The onsets share the error of HSE06's gap. In our tests on crystals other than halides to which it gave 4 to 6 eV, HSE06 missed 14 measured band gaps by 0.4 eV on average, nearly always too narrow, and 28 edges of absorption by as much, either way.", "The remaining notes are on the crystal's structure and ground state.", "Its volume ends 7% smaller than in the measured structure from which it began.", "Learned potentials relaxed some other structures of this formula and put them higher, and DFT didn't calculate them, so one may still be lower."]}, "run_times": {"this_property": ["HSE06 single point with band energies (56 atoms, 24 k-points, bands at 1 k-point): 72 s on 16 vCPUs (AMD EPYC).", "r²SCAN+rVV10 single point with independent-particle optics, 2 runs (56 atoms, 48 k-points): 32 s (1 k-point for the optics, 78 empty bands) and 5.4 min (133 empty bands) on 16 vCPUs (AMD EPYC).", "Together these used 1.9 vCPU-hours."]}}